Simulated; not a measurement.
{"formula": "ZrIn2Al", "space_group": "P4/mmm", "property": "electric field gradients and quadrupole couplings", "method": {"name": "r²SCAN", "program": "dft", "known_error": "In our tests on 74 crystals, 83 quadrupole couplings of various elements lay typically 10% from the measured ones, and within 25% four times in five, though small ones can be far off."}, "notes": ["The gradients are for atoms at rest. Vzz is the tensor's principal value of largest size. A coupling is the size of eQVzz/h, for the isotope's tabulated quadrupole moment Q (Stone, IAEA, INDC(NDS)-0833, 2021).", "Spin–orbit coupling is left out, which can move the gradients at and beside In. In our tests it moved some heavy elements' by next to nothing, and Bi's in Bi₂Se₃ by over half."], "caution": "Some of these results are doubtful; see the notes after them.", "values": {"sites": {"Zr": {"Vzz_1e21_V_per_m2": 2.22, "asymmetry": 0.0, "isotope": "91Zr", "quadrupole_coupling_size_MHz": 9.44, "highest_NQR_line_MHz": 2.83}, "In": {"Vzz_1e21_V_per_m2": 9.49, "asymmetry": 0.18, "isotope": "115In", "quadrupole_coupling_size_MHz": 177, "highest_NQR_line_MHz": 29.5}, "Al": {"Vzz_1e21_V_per_m2": 2.82, "asymmetry": 0.0, "Vzz_axis": "along c", "isotope": "27Al", "quadrupole_coupling_size_MHz": 10.0, "highest_NQR_line_MHz": 3.0}}}, "structure": {"cell": {"a": 4.253, "c": 4.547}, "sites": [["Zr", "1a", 0, 0, 0], ["In", "2e", 0, 0.5, 0.5], ["Al", "1c", 0.5, 0.5, 0]], "relaxed_in": "r²SCAN", "starting_structure": "a calculated one from the Alexandria database"}, "ground_state": {"method": "r²SCAN", "program": "dft", "energy_above_hull_meV_per_atom": 112, "magnetic_order": "none"}, "notes_on_the_results": {"notes": ["By Löwdin's projections, Al's p orbital along the axis of Vzz holds 0.56 electrons, and the two across it 0.74 each on average. These counts move charge from anions to cations, so they compare only between sites with like neighbours, and to about 0.03 electron. In our tests an imbalance of under 0.2 electron followed the gradient poorly.", "At Zr and In, a coarser mesh of k-points may change the gradient by up to a quarter, or by 0.04 × 10²¹ V/m² where it is small."]}, "run_times": {"this_property": ["r²SCAN single point with electric field gradients (4 atoms, 12,274 k-points): 7 s on 16 vCPUs (AMD EPYC).", "r²SCAN single point with electric field gradients (4 atoms, 4,704 k-points): 9 s on 4 vCPUs (AMD EPYC).", "r²SCAN single point (4 atoms, 2,420 k-points): 7 s on 4 vCPUs (AMD EPYC).", "Together these used 2.9 vCPU-minutes."]}}